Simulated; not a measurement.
{"formula": "Pd2AgGa8", "space_group": "C2/m", "property": "relaxed structure and formation energy", "method": {"name": "r²SCAN", "program": "dft", "known_error": "On alloys and other crystals with few anions or none in our tests, it missed measured formation enthalpies by 0.05 eV per atom and volumes by 1.5% on average. Its competing phases and elements may have used any of our builds. Put on one zero, their energies agreed within 0.13 meV per atom in nine of ten, but about one magnetic run in fifty ended in another state."}, "notes": ["A learned potential took the relaxation's first steps, and DFT finished it. No distortion of lower symmetry was looked for, except any that an order of spins or orbitals brings, so the crystal may be unstable against one.", "The hull is built from a list of measured and predicted phases of these elements, in the same method. Most of those were relaxed by a learned potential and then loosely by DFT, which in a few left the potential's cell as it was.", "In our tests the cohesive energies of 22 transition metals missed by 0.4 eV per atom on average, and a compound carries its elements' errors in proportion.", "The states at the Fermi level are averaged over about 0.1 eV.", "A label such as Ga1 counts that element's sites, in the structure's order.", "The formation energy is relative to fcc Pd (ferromagnetic in r²SCAN, unlike the real metal; the moments lower that metal by about 10 meV per Pd atom), fcc Ag and α-Ga.", "Our list of phases has no other structure of this formula, so none was compared."], "values": {"formation_energy_eV_per_atom": -0.17, "energy_above_hull_meV_per_atom": 84, "cohesive_energy_eV_per_atom": 3.24, "band_gap_eV": 0.0, "states_at_fermi_level_per_eV_per_atom": 0.25, "unenhanced_sommerfeld_coefficient_mJ_per_K2_per_mol_of_atoms": 0.59, "density_g_per_cm3": 7.48, "volume_Å3_per_atom": 17.73, "magnetic_order": "none", "dimensions_of_bonding": 3, "is_polar": false, "nearest_neighbours_Å": {"Pd–Ga": 2.46, "Ga–Ga": 2.62, "Ag–Ga": 2.71}, "neighbours": {"Pd": "8 Ga at 2.46 to 2.83 Å and 1 Ag at 2.72 Å", "Ag": "8 Ga (2 at 2.71, 4 at 2.73 and 2 at 2.83 Å) and 2 Pd at 2.72 Å", "Ga1": "2 Pd at 2.46 and 2.67 Å and 7 Ga at 2.62 to 3.22 Å", "Ga2": "9 Ga at 2.62 to 3.18 Å, 1 Ag at 2.71 Å and 1 Pd at 2.83 Å", "Ga3": "3 Pd at 2.64 Å, 6 Ga at 2.75 to 3.12 Å and 1 Ag at 2.83 Å", "Ga4": "2 Pd at 2.58 Å, 2 Ag at 2.73 Å and 6 Ga (3 at 2.75 to 2.82 and 3 at 3.18 to 3.28 Å)"}, "lowest_mixture_of_other_formulas": [{"formula": "Pd3Ga7", "space_group": "Im-3m", "share_of_atoms": 0.606, "formation_energy_eV_per_atom": -0.418, "structure_is_from": "the Materials Project"}, {"formula": "Ga", "share_of_atoms": 0.273}, {"formula": "Ag3Ga", "space_group": "R3", "share_of_atoms": 0.121, "formation_energy_eV_per_atom": -0.014, "structure_is_by_analogy": true}], "energy_above_that_mixture_meV_per_atom": 84}, "structure": {"cell": {"a": 12.415, "b": 4.37, "c": 9.326, "beta": 129.56}, "sites": [["Pd", "4i", 0.0713, 0, 0.7784], ["Ag", "2a", 0, 0, 0], ["Ga", "4i", 0.1429, 0, 0.586], ["Ga", "4i", 0.2111, 0, 0.3722], ["Ga", "4i", 0.2801, 0, 0.1407], ["Ga", "4i", 0.474, 0, 0.8042]], "relaxed_in": "r²SCAN", "before_relaxation": {"source": "a calculated one from the Alexandria database", "space_group": "C2/m", "cell": {"a": 12.606, "b": 4.42, "c": 9.491, "beta": 129.58}, "sites": [["Pd", "4i", 0.071, 0, 0.7785], ["Ag", "2a", 0, 0, 0], ["Ga", "4i", 0.1415, 0, 0.5854], ["Ga", "4i", 0.2143, 0, 0.3752], ["Ga", "4i", 0.2784, 0, 0.1372], ["Ga", "4i", 0.4751, 0, 0.807]]}}, "notes_on_the_results": {"notes": ["No moments survive from a start with parallel spins."]}, "run_times": {"relaxation_and_ground_state": ["The learned potential PET-MAD, first guess at the structure, which DFT may not use (11 atoms): 14 s on 4 vCPUs (AMD EPYC).", "r²SCAN single point, 2 runs (11 atoms): 17 s (48 k-points, spin-polarised) and 26 s (180 k-points, light settings) on 4 vCPUs (Intel Xeon).", "r²SCAN single point, 2 runs (11 atoms): 5 s (180 k-points, spin-polarised, light settings) and 18 s (480 k-points) on 16 vCPUs.", "r²SCAN relaxation (11 atoms, 200 k-points, 8 steps): 10 s on 16 vCPUs (AMD EPYC).", "r²SCAN single point with band energies (11 atoms, 240 k-points, bands at 324 k-points): 12 s on 16 vCPUs (AMD EPYC).", "Together these used 16 vCPU-minutes."]}}